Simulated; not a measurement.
{"formula": "Sr3GdSb3", "space_group": "Cc", "property": "Mössbauer parameters", "of": {"nucleus": "121Sb"}, "method": {"name": "r²SCAN+rVV10", "program": "dft", "known_error": "In our tests its isomer shifts missed 16 measured ones by 0.5 mm/s on average, and its quadrupole couplings missed 83 measured ones of various elements, three of them Sb's, by 10% in the median."}, "notes": ["The parameters are for atoms at rest. Velocities are for the γ ray of 37.13 keV. The coupling is eQVzz, for the ground level's tabulated quadrupole moment Q of −543 mb (Stone, IAEA, INDC(NDS)-0833, 2021). A site's number counts its element's sites in the structure's order.", "The hyperfine field rests on the calculated magnetic order, leaves out its orbital and dipolar parts, and isn't given as a value. At Sb in Pd₂MnSb it was 15% too large (Phys. Rev. C 13, OSTI 7362589).", "The isomer shift is against InSb, from the density at the nucleus by a straight line that is fitted to the measured shifts of 16 sites. In our tests that line put InSb itself at +0.47 mm/s, and not at zero. How well it ranks similar crystals hasn't been tested.", "Spin–orbit coupling is left out, which can move the gradients at and beside Gd and Sb. In our tests it moved some heavy elements' by next to nothing, and Bi's in Bi₂Se₃ by over half.", "The gradients are those of the magnetic state, whose order, uneven filling of the orbitals or slight distortion can give a site a gradient or an asymmetry that the structure's symmetry forbids.", "The remaining notes are on the crystal's structure and ground state.", "Without spin–orbit coupling, a narrow gap in r²SCAN+rVV10 of a compound of Sb, Te, Hg or Tl can be too wide as well as too narrow.", "With spin–orbit coupling a gap in r²SCAN+rVV10 is usually too narrow, so it needn't be nearer the real one than the gap without.", "r²SCAN+rVV10 can choose the wrong magnetic order, or give one to a crystal that really has none."], "structure": {"cell": {"a": 9.779, "b": 13.711, "c": 8.469, "beta": 124.89}, "sites": [["Sr", "4a", 0, 0.0005, 0], ["Sr", "4a", 0.1027, 0.2484, 0.2142], ["Sr", "4a", 0.3127, 0.181, 0.8472], ["Gd", "4a", 0.0655, 0.429, 0.8516], ["Sb", "4a", 0.2353, 0.3851, 0.6016], ["Sb", "4a", 0.3259, 0.0585, 0.4872], ["Sb", "4a", 0.4267, 0.3091, 0.2232]], "relaxed_in": "r²SCAN+rVV10", "starting_structure": "a guess, made by putting other elements into another crystal's structure, and relaxing or resizing it with learned potentials"}, "values": {"sites": {"Sb1": {"isomer_shift_mm_per_s": 1.4, "quadrupole_coupling_mm_per_s": -3.23, "Vzz_1e21_V_per_m2": 7.38, "asymmetry": 0.25, "Vzz_axis": "at 84° to its shortest bond (to Gd)", "contact_hyperfine_field_T": null}, "Sb2": {"isomer_shift_mm_per_s": 1.45, "quadrupole_coupling_mm_per_s": -1.83, "Vzz_1e21_V_per_m2": 4.18, "asymmetry": 0.06, "Vzz_axis": "at 78° to its shortest bond (to Gd)", "contact_hyperfine_field_T": null}, "Sb3": {"isomer_shift_mm_per_s": 1.35, "quadrupole_coupling_mm_per_s": -4.65, "Vzz_1e21_V_per_m2": 10.6, "asymmetry": 0.1, "Vzz_axis": "at 85° to its shortest bond (to Sr)", "contact_hyperfine_field_T": null}}, "mean_isomer_shift_mm_per_s": 1.4}, "ground_state": {"method": "r²SCAN+rVV10", "program": "dft", "energy_above_hull_meV_per_atom": 0, "magnetic_order": "antiferromagnetic"}, "notes_on_the_results": {"notes": ["At Sb1 the calculation gives a contact hyperfine field of size 2.2 T.", "At Sb2 the calculation gives a contact hyperfine field of size 0.1 T.", "At Sb3 the calculation gives a contact hyperfine field of size 0.1 T.", "By Löwdin's projections, Sb1's valence shell holds 1.48 s and 3.98 p electrons, of which the p orbital along the axis of Vzz holds 1.30 electrons, and the two across it 1.34 each on average; Sb2's valence shell holds 1.47 s and 3.98 p electrons, of which the p orbital along the axis of Vzz holds 1.32 electrons, and the two across it 1.33 each on average; Sb3's valence shell holds 1.47 s and 3.99 p electrons, of which the p orbital along the axis of Vzz holds 1.28 electrons, and the two across it 1.36 each on average. These counts move charge from anions to cations, so they compare only between sites with like neighbours, and to about 0.03 electron. In our tests an imbalance of under 0.2 electron followed the gradient poorly. In a few test crystals an s electron was worth about −19 mm/s of shift, and a p electron +1."]}, "run_times": {"this_property": ["r²SCAN+rVV10 single point with electric field gradients (14 atoms, 90 k-points, spin-polarised): 2.0 min on 16 vCPUs (Intel Xeon).", "r²SCAN+rVV10 single point (14 atoms, 90 k-points, spin-polarised): 2.9 min on 16 vCPUs (Intel Xeon).", "Together these used 78 vCPU-minutes."]}}